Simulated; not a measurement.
{"formula": "RbOs2O6", "space_group": "Fd-3m", "property": "sound speeds, the Debye temperature, and rough estimates of the thermal conductivity", "method": {"name": "Christoffel's equation for sound, starting from the crystal as relaxed in vdW-DF3-opt2", "program": "VASP 6.6.1", "run_in": "vdW-DF3-opt2", "by_quantity": ["Debye temperature, longitudinal speed of sound, transverse speed of sound: vdW-DF3-opt2, from the elastic constants"], "in_general": "The elastic constants, from strained cells in the ground state's own method, give the speeds and the Debye temperature. Cahill's model gives the conductivity of a glass, and Slack's formula a rough one for the crystal, with no scattering calculated and the anharmonicity guessed from Poisson's ratio. In our test on 51 measured crystals, with r²SCAN's elastic constants, Slack's was typically off by a factor of 2.6, either way. The ground state's own program gives the stresses. Our own scripts fit the elastic constants to them, and apply the published formulas."}, "structure": {"origin_choice": 2, "cell": {"a": 10.145}, "sites": [["Rb", "8a", 0.125, 0.125, 0.125], ["Os", "16d", 0.5, 0.5, 0.5], ["O", "48f", 0.4344, 0.125, 0.125]], "relaxed_in": "vdW-DF3-opt2", "starting_structure": "a measured one from the Crystallography Open Database"}, "values": {"longitudinal_sound_speed_of_a_polycrystal_in_km/s": 5.9, "shear_sound_speed_of_a_polycrystal_in_km/s": 3.42, "Debye_mean_of_the_sound_speeds_in_km/s": 3.79, "highest_sound_speed_in_any_direction_in_km/s": 6.07, "lowest_sound_speed_in_any_direction_in_km/s": 3.11, "acoustic_impedance_of_a_polycrystal_in_MRayl": 42.1, "Debye_temperature_from_the_elastic_constants_in_K": 463, "least_lattice_thermal_conductivity_at_300_K_by_Cahill's_model_in_W/(m_K)": 1.03, "lattice_thermal_conductivity_at_300_K_by_Slack's_formula_in_W/(m_K)": null}, "notes_on_the_results": {"notes": ["Sound, from the elastic constants by VASP's vdW-DF3-opt2: in a polycrystal 5.90 km/s lengthwise and 3.42 in shear, from a bulk modulus of 137 GPa, a shear modulus of 83.8 GPa and a density of 7.15 g/cm³. Its acoustic impedance is 42.1 MRayl.", "The three waves' speeds in km/s are 5.66, 3.65 and 3.65 along a. Over all directions they range from 3.11 to 6.07.", "Debye temperature: 463 K, from a mean speed of 3.79 km/s, which is over the single crystal's directions and weights the slowest waves most.", "Cahill's model gives 1.03 W/(m K) at 300 K for the conductivity that its lattice would have as a glass, which is roughly the least that it could have.", "In vdW-DF3-opt2 it is a metal, whose electrons carry and scatter heat, so Slack's estimate is left out."]}, "run_times": {"this_calculation": ["The learned potential PET-OMat, finite-difference Hessian to precondition DFT's relaxation, 2 runs (18 atoms): 11 to 12 s each on 4 vCPUs (AMD EPYC).", "VASP, vdW-DF3-opt2 relaxation in a fixed cell for the elastic constants, 2 runs (18 atoms, 8×8×8 k-mesh): 9.6 min (4 steps) and 20 min (5 steps) on 32 vCPUs (AMD EPYC).", "Together these used 16 vCPU-hours."]}}